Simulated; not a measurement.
{"formula": "Mg7Si4O14(OH)2", "space_group": "C2", "property": "relaxed structure and ground state", "method": {"name": "MS2", "program": "VASP 6.6.1", "in_general": "The crystal is relaxed with density functional theory in VASP, a plane-wave PAW code, using MS2, a meta-GGA functional, with spin. DFT starts from a learned potential's guess (PET-MAD or PET-OMat) where that lies near the starting structure, and from the starting structure too where the guess goes far. A few collinear magnetic orders are tried wherever a moment survives, and the relaxation keeps the starting symmetry unless such an order lowers it. All this is at 0 K, for perfectly ordered crystals, without zero-point energy, spin–orbit coupling, a Hubbard U or long-range dispersion forces. VASP gives the energies, forces and stresses, and our own optimiser moves the atoms and the cell, with the stress corrected for the finite cutoff. In our tests, runs on one structure settled in states up to 0.17 eV per atom apart, and volumes were up to 8% too small.", "caveats": ["Real hydrous wadsleyite has its Mg vacancies mostly on one site, at random, with H on the O beside them. This is an ordered model of it."]}, "values": {"volume_Å3_per_atom": 9.26, "density_g_per_cm3": 3.34, "formation_energy_eV_per_atom": -2.67, "band_gap_eV": 4.97, "least_direct_gap_eV": 4.97, "magnetic_order": "none"}, "structure": {"cell": {"a": 10.187, "b": 11.579, "c": 5.657, "beta": 126.41}, "sites": [["Mg", "2a", 0, 0, 0], ["Mg", "2a", 0, 0.2688, 0], ["Mg", "2b", 0, -0.008, 0.5], ["Mg", "4c", 0.2206, 0.6345, 0.9794], ["Mg", "4c", 0.2277, 0.3786, -0.0507], ["H", "4c", 0.067, 0.1683, 0.4113], ["Si", "4c", 0.1374, 0.5053, 0.382], ["Si", "4c", 0.1343, 0.7614, 0.3887], ["O", "4c", 0.0107, 0.4003, 0.2519], ["O", "4c", 0.0038, 0.8691, 0.2526], ["O", "4c", 0.019, 0.1287, 0.769], ["O", "4c", 0.0343, 0.6329, 0.2869], ["O", "4c", 0.2494, 0.5072, 0.2594], ["O", "4c", 0.2516, 0.5094, 0.7444], ["O", "4c", 0.2417, 0.7545, 0.2641], ["O", "4c", 0.248, 0.76, 0.7503]], "relaxed_in": "MS2", "starting_structure": "a guess, made by putting two H in place of one Mg in eight in wadsleyite from the Crystallography Open Database", "before_relaxation": {"space_group": "C2", "cell": {"a": 10.033, "b": 11.438, "c": 5.7, "beta": 124.62}, "sites": [["Mg", "2a", 0, 0, 0], ["Mg", "2a", 0, 0.245, 0], ["Mg", "2b", 0, 0, 0.5], ["Mg", "4c", 0.2203, 0.6225, 0.9703], ["Mg", "4c", 0.25, 0.3725, 0], ["H", "4c", 0.0591, 0.1629, 0.3849], ["Si", "4c", 0.1331, 0.4923, 0.3831], ["Si", "4c", 0.1331, 0.7527, 0.3831], ["O", "4c", 0.0054, 0.3827, 0.2554], ["O", "4c", 0.0054, 0.8623, 0.2554], ["O", "4c", 0.0331, 0.1225, 0.7831], ["O", "4c", 0.0331, 0.6225, 0.2831], ["O", "4c", 0.2425, 0.4951, 0.2538], ["O", "4c", 0.2425, 0.4951, 0.7312], ["O", "4c", 0.2425, 0.7499, 0.2538], ["O", "4c", 0.2425, 0.7499, 0.7312]]}}, "notes_on_the_results": {"notes": ["Relaxed Mg₇Si₄O₁₄(OH)₂: space group C2, 29 atoms in the primitive cell, 9.26 Å³ per atom, 3.34 g/cm³", "Neighbours: Mg1 and Mg3 have 6 O at 2.01 to 2.12 Å [MgO₆ octahedron, angles 82 to 97°]. Mg2, Mg4 and Mg5 have 6 O at 1.99 to 2.27 Å [MgO₆ octahedron, uneven bonds, angles 79 to 108°]. H has 1 O at 0.98 Å, and faces 1 O at 1.98 Å (O–H···O 169°). Si1 and Si2 have 4 O at 1.60 to 1.70 Å [SiO₄ tetrahedron, angles 102 to 114°]. O1 and O7 have 1 Si at 1.60 to 1.62 Å and 2 Mg at 1.99 to 2.04 Å. O2, O5, O6 and O8 have 1 Si at 1.64 to 1.65 Å and 3 Mg at 2.01 to 2.27 Å. O3 has 1 H at 0.98 Å and 4 Mg at 2.07 to 2.16 Å. O4 has 2 Si at 1.70 Å (121° apart) and 1 Mg at 2.09 Å. The shortest Mg–Mg distance is 2.81 Å, Si–Si 2.97 Å and Mg–Si 3.13 Å.", "DFT ends in this structure both from the starting structure and from a learned potential's guess.", "Formation energy: −2.670 eV per atom, from hcp Mg (space group P6_3/mmc), H₂ molecules, Si (space group Fd-3m) and O₂ molecules.", "Magnetism: no moments survive from a start with parallel spins.", "Band gap (MS2): 4.97 eV, direct, at Γ."]}, "run_times": {"this_calculation": ["The learned potential PET-MAD, first guess at the structure, which DFT may not use (29 atoms): 25 s on 4 vCPUs (AMD EPYC).", "VASP, MS2 single point, 2 runs (29 atoms, 24 k-points, spin-polarised, light settings): 5.2 to 7.5 min each on 4 vCPUs.", "VASP, MS2 single point (29 atoms, 90 k-points): 3.3 min on 16 vCPUs (AMD EPYC).", "The learned potential PET-OMat, finite-difference Hessian to precondition DFT's relaxation, 2 runs (29 atoms): 23 to 26 s each on 4 vCPUs (AMD EPYC).", "VASP, MS2 relaxation, 2 runs (29 atoms): 4.5 min (12 k-points, 7 steps) and 8.2 min (24 k-points, 3 steps) on 16 vCPUs.", "VASP, MS2 single point with band energies (29 atoms, 36 k-points, bands at 87 k-points): 9.5 min on 16 vCPUs (AMD EPYC).", "Together these used 7.7 vCPU-hours."]}}